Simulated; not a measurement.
{"formula": "AgMnO4", "space_group": "P2_1/c", "property": "doping limits", "method": {"name": "r²SCAN supercells of the charged native defects, at one k-point, corrected for their size, and set against HSE06's band edges", "program": "VASP 6.6.1, with our DFT code for the band edges and the permittivity, and pydefect 0.10.1 for the correction", "known_error": "Where two crystals' limits differed by 0.75 eV or more, the one with the lower value had reached the higher measured carrier density in 26 of 26 p-type pairs, mostly against three oxides, and 36 of 47 n-type ones, and in wide gaps the limits can be too hopeful by 0.7 eV or more."}, "notes": ["The limits are from vacancies of Ag, Mn and O; the vacancy of a whole MnO₄ ion; interstitial Ag, Mn and O; the antisites O on Ag, O on Mn, Ag on O, Mn on O and Mn on Ag. Of the sites of O, only three were calculated. Net charges are in brackets, with any spin. With its electrons paired, each is taken at its usual charges, or, if it has none, at growing charges of both signs, up to one that is too great for it, and beyond 4 only as far as its ions' full charges lead. Unpaired electrons are tried where one of those states has a level for them. A listed state needn't be the defect's stable one anywhere in the gap, and at a high charge may include carriers that the host traps beside it. No molecular ion was calculated as an interstitial. The supercell has 96 atoms, and its images lie 11.1 Å apart. There, at one mean-value k-point, away from Γ, VASP relaxed 146 defect structures with PBEsol, and then, with r²SCAN, each defect's best at each charge that it held. A relaxation stops, often at its first step in the second functional, once it is predicted to gain under 4 meV more in the first or 8 meV in the second, and that gain is counted. One that runs out of steps may have up to 50 meV left. The size correction (after Kumagai and Oba) uses a static permittivity of 9.5 to 12.7 by axis.", "A limit is the Fermi level at which the first of these native defects costs nothing, and says nothing of whether a dopant dissolves or is shallow.", "The remaining notes are on the crystal's structure and ground state.", "r²SCAN puts Cu's and Ag's filled d levels too high, so such a compound's gap is typically 0.8 to 1.5 eV too narrow, and can close."], "caution": "Some of these results are doubtful; see the notes after them.", "values": {"host_band_gap_eV": 1.44, "p_type_limit_above_valence_band_eV": 0.56, "n_type_limit_below_conduction_band_eV": -0.74, "growth_for_these_limits": "the only one that competing phases leave"}, "structure": {"cell": {"a": 5.568, "b": 8.269, "c": 8.687, "beta": 126.11}, "sites": [["Ag", "4e", 0.0986, 0.0395, 0.343], ["Mn", "4e", 0.3915, 0.6884, 0.6532], ["O", "4e", 0.1973, 0.646, 0.0892], ["O", "4e", 0.23, 0.5612, 0.4826], ["O", "4e", 0.2818, 0.2264, 0.788], ["O", "4e", 0.4212, 0.6152, 0.8369]], "relaxed_in": "r²SCAN", "starting_structure": "a measured one from the Crystallography Open Database"}, "ground_state": {"method": "r²SCAN", "program": "our DFT code", "energy_above_hull_meV_per_atom": 75, "magnetic_order": "none"}, "notes_on_the_results": {"notes": ["Aligned by the mean electrostatic potential, HSE06's valence-band top lies 0.52 eV below r²SCAN's, and its conduction-band bottom 0.21 eV above r²SCAN's, whose gap is 0.71 eV with the supercell's settings. The chemical potentials are bounded by the crystal's competing phases, calculated in our DFT code with r²SCAN at 0 K, and by O₂ at 1000 K and 1 bar, with free energies from CODATA and the NIST-JANAF tables. Any lower form of its own formula is ignored. These energies put the crystal 68 meV per atom above its competing phases of other formulas, so it is taken as level with them, which narrows the chemical potentials' range or fixes them. No growth is in equilibrium with so unstable a crystal. Its own atoms' chemical potentials are on average 0.07 eV higher than those that are used, and one element's may be many times that, which could shift a limit either way.", "p-type limit: 0.56 eV, counted from the valence-band top into the gap. With the Fermi level there, the MnO₄ vacancy (+) costs nothing. This is with chemical potentials, counted from the elements at 0 K, of −0.33 eV for Ag, −6.02 eV for Mn and 0.00 eV for O, in equilibrium with solid MnO₂ from the Materials Project and solid Ag₄Mn₃O₈ from the Materials Project. By these energies the crystal can't form from O₂ at 1000 K and 1 bar (−1.10 eV for O).", "In that growth, with the Fermi level at the valence-band top, the formation energies, in the order in which the donors would pin it, are −0.56 eV for the MnO₄ vacancy (+), −0.46 eV for interstitial Ag (+), 0.07 eV for Ag on O (2+, spin 1/2), 0.28 eV for the O vacancy (2+), 0.90 eV for Mn on Ag (3+, spin 3/2), 1.02 eV for Ag on O (3+), 0.76 eV for Mn on Ag (2+, spin 2), 0.84 eV for interstitial Mn (2+, spin 3/2), 0.53 eV for the O vacancy (+, spin 1/2), 1.66 eV for Mn on O (3+, spin 1), 2.04 eV for interstitial Mn (3+, spin 2), 4.26 eV for Mn on O (5+), 3.42 eV for Mn on O (4+, spin 5/2), 1.71 eV for Mn on O (2+, spin 5/2), 0.96 eV for Mn on Ag (+, spin 5/2), 4.93 eV for Mn on Ag (4+), 1.39 eV for interstitial Mn (+, spin 1), 1.46 eV for Ag on O (+), 5.03 eV for O on Mn (3+), 4.17 eV for O on Mn (2+, spin 1/2), 3.87 eV for O on Mn (+, spin 2) and 5.35 eV for Mn on O (+). Where a defect costs more at a greater charge, by these energies it never takes that charge with the Fermi level in the gap. Around the MnO₄ vacancy (+), its 7 nearest Ag (at first 3.49 to 3.84 Å away) move by up to 0.3 Å outwards, counted from where the ion's middle was.", "n-type limit: −0.74 eV, counted from the conduction-band bottom into the gap, and so inside the band. Only with the Fermi level there would the Ag vacancy (−) cost nothing. This is in the same growth.", "In that growth, with the Fermi level at the conduction-band bottom, the formation energies, in the order in which the acceptors would pin it, are 0.74 eV for the Ag vacancy (−), 1.92 eV for the Mn vacancy (−), 6.19 eV for O on Mn (3−), 2.22 eV for O on Ag (−, spin 1), 2.24 eV for interstitial O (−, spin 1/2), 4.60 eV for O on Mn (2−, spin 1/2), 2.74 eV for Ag on O (−, spin 1), 3.40 eV for Mn on O (−, spin 1) and 4.47 eV for O on Mn (−, spin 1). Where a defect costs more at a greater charge, by these energies it never takes that charge with the Fermi level in the gap. Around the Ag vacancy (−), its 6 nearest O (at first 2.23 to 2.55 Å away) move about 0.1 Å outwards.", "Interstitial Mn (7+), interstitial Mn (5+), interstitial Mn (4+), interstitial Mn (6+), O on Ag (+), O on Mn (4+), Mn on O (7+), Mn on O (6+), Mn on Ag (6+) and Mn on Ag (5+) are left out, since each doesn't hold that charge here, and takes electrons from the valence band or from distant atoms. The Mn vacancy (7−), the Mn vacancy (5−), the Mn vacancy (3−), the Mn vacancy (6−), the Mn vacancy (4−), the Mn vacancy (2−), interstitial O (2−), O on Ag (3−), O on Ag (2−), O on Mn (5−), O on Mn (4−), Ag on O (3−), Ag on O (2−), Mn on O (3−) and Mn on O (2−) are left out, since each doesn't hold that charge here, and gives electrons to the conduction band or to distant atoms. Whether a defect holds a charge was tested only in PBEsol or r²SCAN, so a state that is left out might be held with the Fermi level between r²SCAN's band edge and HSE06's. The n-type limit lies beyond r²SCAN's own band edge, so such a state could pin the Fermi level sooner. A hole or an electron in a wide orbital that is made of a band's own states is taken to move with that band's edge from r²SCAN to HSE06. The formation energies above include that change, which is 1.05 eV for interstitial Mn (3+, spin 2), 1.05 eV for O on Mn (3+), 0.52 eV for O on Mn (2+, spin 1/2), 1.05 eV for Ag on O (3+), 0.42 eV for Mn on O (+), 1.57 eV for Mn on O (4+, spin 5/2), 2.10 eV for Mn on Ag (4+), 0.42 eV for the Mn vacancy (−), 0.21 eV for O on Mn (−, spin 1), 1.25 eV for O on Mn (3−), 0.42 eV for O on Mn (2−, spin 1/2), 0.42 eV for Ag on O (−, spin 1) and 0.42 eV for Mn on O (−, spin 1). Far inside a band, a charge state that wasn't calculated can form first. So may one that the defect doesn't hold at the band's edge. Such a limit can therefore be too hopeful, by up to about 1 eV.", "Another form of this crystal is 5 meV per atom lower, so this one may be unstable to a distortion that this supercell can't hold."]}, "run_times": {"this_property": ["Our DFT code, r²SCAN single point (24 atoms, 36 k-points): 14 s on 4 vCPUs (Intel Xeon 6975P-C).", "Our DFT code, HSE06 single point with band energies (24 atoms, 54 k-points, bands at 2 k-points): 3.3 min on 16 vCPUs (AMD EPYC).", "Our DFT code, r²SCAN single point with band energies (24 atoms, 60 k-points, bands at 4 k-points): 20 s on 16 vCPUs (Intel Xeon).", "Our DFT code, r²SCAN DFPT Γ-point phonons, permittivity and Born charges with their ground state (24 atoms, 120 k-points, further k-points of its own for the field's response): 10 min on 16 vCPUs (Intel Xeon).", "pydefect, finite-size charge corrections, 205 runs: 2 to 4 s each on 4 vCPUs, summing to 7.4 min.", "Its runs, timed or not, include those on the perfect crystal, and any on an element, but not those behind its hull of competing phases."]}}